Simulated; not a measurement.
{"formula": "CaMg(AsO4)F", "space_group": "C2/c", "property": "point defect", "of": {"defect": "As vacancy"}, "method": {"name": "HSE06 supercell at one k-point, with the atoms held where r²SCAN left them after a search in PBEsol, and corrected for its size, with a higher spin's energy counted from its closed shell's by a second code", "program": "VASP 6.6.1, with our DFT code for the band gap and the permittivities, our DFT code for the energy of a higher spin against its closed shell, and pydefect 0.10.1 for the correction", "known_error": "This sort of defect wasn't checked systematically, but donors' levels deeper than 0.1 eV were 0.3 eV from measured ones on average, and anion vacancies' 0.5 eV. None of those checks against measurement had a state whose energy was counted from its closed shell's by a second code, as one is here."}, "notes": ["Charges from +3 to −5 were calculated, in a supercell of 80 atoms whose images lie 10.0 Å apart. There, at one mean-value k-point, away from Γ, VASP relaxed 66 defect structures with PBEsol, and then, with r²SCAN, the best at each charge that the defect held. A relaxation stops, often at its first step in the second functional, once it is predicted to gain under 4 meV more in the first or 8 meV in the second, and that gain is counted. One that runs out of steps may have up to 50 meV left. The size correction (after Kumagai and Oba) uses a static permittivity of 7.9 to 15.1 by axis.", "Only the nearest neighbours are listed, so longer bonds may be left out.", "The remaining notes are on the crystal's structure and ground state.", "The gap in r²SCAN is typically 20 to 30% too narrow, by our tests."], "caution": "Some of these results are doubtful; see the notes after them.", "values": {"host_band_gap_eV": 6.32, "stable_charges": null, "transition_levels": [{"charges": "+3/+2", "above_valence_band_eV": 0.76, "below_conduction_band_eV": 5.55}, {"charges": "+2/+1", "above_valence_band_eV": 1.77, "below_conduction_band_eV": 4.55}, {"charges": "+1/0", "above_valence_band_eV": 3.34, "below_conduction_band_eV": 2.98}, {"charges": "0/-1", "above_valence_band_eV": 3.5, "below_conduction_band_eV": 2.81}, {"charges": "-1/-3", "above_valence_band_eV": 4.28, "below_conduction_band_eV": 2.04}, {"charges": "-3/-4", "above_valence_band_eV": null, "below_conduction_band_eV": null}, {"charges": "-4/-5", "above_valence_band_eV": null, "below_conduction_band_eV": null}]}, "structure": {"cell": {"a": 6.698, "b": 8.944, "c": 7.066, "beta": 113.42}, "sites": [["Ca", "4e", 0, 0.3322, 0.25], ["Mg", "4a", 0, 0, 0], ["As", "4e", 0, 0.6787, 0.25], ["O", "8f", 0.1133, 0.2151, 0.6203], ["O", "8f", 0.179, 0.438, 0.9231], ["F", "4e", 0, 0.0818, 0.25]], "relaxed_in": "r²SCAN", "starting_structure": "a measured one from the Crystallography Open Database"}, "ground_state": {"method": "r²SCAN", "program": "our DFT code", "energy_above_hull_meV_per_atom": 0, "magnetic_order": "none"}, "notes_on_the_results": {"notes": ["VASP then ran HSE06 on nine of the defect's structures and on the perfect cell, with the atoms held. Those are the states that were stable in r²SCAN or might become so, and the hybrid hasn't tested any other charge. The valence-band top is the perfect cell's highest level, moved by r²SCAN's step from its k-point to the true top, and the gap of 6.3 eV is HSE06's by our DFT code.", "The level (+3/+2) lies 0.76 eV above the valence-band top and 5.55 eV below the conduction-band bottom. (+2/+1) lies 1.77 eV above the valence-band top and 4.55 eV below the conduction-band bottom. (+1/0) lies 3.34 eV above the valence-band top and 2.98 eV below the conduction-band bottom. (0/−1) lies 3.50 eV above the valence-band top and 2.81 eV below the conduction-band bottom. (−1/−3) lies 4.28 eV above the valence-band top and 2.04 eV below the conduction-band bottom. It takes more than one electron at once (negative U), and there the charge −2 lies 0.14 eV higher.", "At a charge of −5, one Ca atom nearby moves 1.0 Å towards the site, and then has 3 O at 2.13 to 2.50 Å and 1 F at 2.52 Å, while one other Ca atom moves 1.0 Å towards the site. At a charge of −4, with one unpaired electron and 96% of the atoms' spin on two O, its 4 nearest O (at first 1.69 Å away) move by 0.1 to 0.4 Å outwards. At a charge of −3, one Ca atom nearby moves 1.0 Å towards the site, and then has 4 O at 2.11 to 2.54 Å and 1 F at 2.45 Å, while one other Ca atom moves 1.0 Å towards the site, and two O have formed a bond of 1.48 Å. At a charge of −1, one O atom nearby moves 1.6 Å, into the empty site, and then has 2 O at 1.44 Å. At a charge of 0, with one unpaired electron and 71% of the atoms' spin on one O, one O atom nearby moves 1.7 Å, into the empty site, and then has 2 O at 1.40 to 1.43 Å.", "Where a closed shell's last filled and first empty orbitals lay close in energy and were at least partly localised, our DFT code relaxed it in r²SCAN both without spin and as a triplet. For the charge of +3, where they lay 0.49 eV apart, the triplet was then relaxed in VASP too, and there it lies 0.46 eV lower than the closed shell, and so takes its place. Our DFT code then ran HSE06 on both spins, each held at its own structure in r²SCAN. The higher spin's energy is VASP's for the closed shell plus our DFT code's difference, and its atoms' spins are our DFT code's, by Hirshfeld's partition. In HSE06 the triplet at +3 is 0.97 eV lower than the closed shell, and takes its place. No state with opposed spins and no net moment was sought.", "At a charge of +3, HSE06 leaves a force of 1.6 eV/Å, net of any in the perfect cell, on an atom, so that state might gain up to some tenths of an eV by relaxing.", "At a charge of −3 or above, the vacancy's holes can bond the anions around it in many ways. So further starting structures brought those anions together, or moved one towards the empty site. The most promising new structures, if any, were also relaxed in r²SCAN, and count where it finds them clearly lower. A still lower one isn't ruled out. At a charge of −5 the correction for the cell's size is 6.2 eV. It takes the charge as a point, and hasn't been tested here at so high a charge, so what rests on that state is less sure than usual.", "The charges 0 and −4 are stable by 0.08 eV at most, which is within this method's error, so they may not all be stable. In the study in r²SCAN, the last hole at a charge of +3 is bound hardly more deeply, if at all, than one that traps itself in the perfect crystal, which gains 1.13 eV with its self-interaction avoided. So it may belong or pass to the host, and that charge may not be stable. In the study in r²SCAN, the last electron at a charge of −5 is bound hardly more deeply, if at all, than one that traps itself in the perfect crystal, which gains 0.97 eV with its self-interaction avoided. So it may belong or pass to the host, and that charge may not be stable. HSE06 often makes so wide a gap too narrow, by a few tenths of an eV or, in the widest, by over 2 eV, so levels may lie further from one edge or both than is given, and one just inside the true gap may be missed.", "Separate calculations, on this crystal or similar ones, suggest that, at a charge of −4 or −5, the vacancy may have a lower structure than this search found, in which an atom of another element has left its own site for the empty one. So the values that this is estimated to change most aren't given, and others may be off by some tenths of an eV. The other values and notes are for the structures that were found, which may persist behind a barrier that wasn't calculated."]}, "run_times": {"this_property": ["Our DFT code, r²SCAN single point (16 atoms, 48 k-points): 9 s on 4 vCPUs (AMD EPYC).", "Our DFT code, HSE06 single point (16 atoms, 30 k-points): 32 s on 16 vCPUs (AMD EPYC).", "Our DFT code, r²SCAN single point with band energies (16 atoms, 120 k-points, bands at 4 k-points): 16 s on 4 vCPUs (AMD EPYC).", "Our DFT code, r²SCAN DFPT Γ-point phonons, permittivity and Born charges with their ground state (16 atoms, 48 k-points, further k-points of its own for the field's response): 23 s on 16 vCPUs (AMD EPYC).", "pydefect, finite-size charge corrections, 83 runs: 2 to 4 s each on 4 vCPUs, summing to 3.4 min.", "Our DFT code, r²SCAN relaxation of a supercell's atoms, to compare its spins, 2 runs (79 atoms, 1 k-point): 3.2 min (7 steps) and 8.8 min (spin-polarised, 9 steps) on 4 vCPUs (Intel Xeon).", "Our DFT code, HSE06 single point of a supercell, to compare its spins, 2 runs (79 atoms, 1 k-point): 4.1 min and 12 min (spin-polarised) on 4 vCPUs (Intel Xeon).", "Its runs, timed or not, include those on the perfect crystal, and the semilocal search for the defect's structures."]}}